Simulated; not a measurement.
{"material": "amorphous Al₆₀Hf₁₈Ti₁₄La₈ oxide", "family": "amorphous high-κ oxides", "design": {"base": "Al", "second": "Hf", "second_percent": 18, "third": "Ti", "third_percent": 14, "fourth": "La", "fourth_percent": 8, "nitrogen": 0}, "nominal_atomic_percent": {"Al": 22.56, "Hf": 6.77, "La": 3.01, "O": 62.41, "Ti": 5.26}, "method": "One cell of this glass, which learned potentials quenched from the melt and DFT then relaxed. One cell's values scatter about the glass's. Springs kept the hot anions from pairing. So fast a quench leaves more disorder than a real glass has, and the composition may really crystallise or unmix. VASP then calculated the cells in r²SCAN+rVV10 at one k-point, without spin. A cell counts as relaxed if no force is over 0.15 eV/Å. A learned potential proposes how the ions follow a strain or a field, and directions in which it slides are pinned. That can leave one cell's modulus a fifth too high. The moduli are Voigt's averages, an upper bound. Neighbours are counted within 1.32 times the cation's usual distance to its three nearest anions, and their means are over the cations. The mean bond length averages each kind of bond's median. The formation energy is from the elements' crystals and molecules, whose runs had their own cutoff and k-meshes, with no correction. The electrons' responses are plain r²SCAN's. The spectrum is of independent electrons on a finer mesh, with the empty bands raised by HSE06's shift. Tauc's line is fitted where α is 30,000 to 200,000 per cm, and no gap is given where it ends well below the cells' lowest transitions. The index is at 633 nm, from ε∞ in a finite field, with that spectrum's dispersion.", "check_against_measurements": {"summary": "Against measurements on dense films and bulk glasses of oxides and oxynitrides, this method's mean error, and its root-mean-square error in a change, were: density 1% low and 5% (45 cases); Young's modulus 18% low and 21% (29 cases); index 1% high and 3% (34 cases); dielectric constant κ 3% low and 37% (76 cases); Tauc gap 13% low and 23% (31 cases, and 1 with no value). Over amorphous materials of all sorts, they were 1% high and 2% for 50 bond lengths, and 1% high and 13% for 53 coordination numbers. No formation energy or thermal conductivity was compared.", "properties": {"density": {"bar": "met", "least_change_taken_as_resolved": "12%"}, "Young's modulus": {"bar": "missed, with an error in a change of 21% (23% among films), against a bar of 11% and 64% for predicting no change", "least_change_taken_as_resolved": "26%"}, "refractive index": {"bar": "missed, with an error in a change of 4.1% among films, against a bar of 3.5% and 19% for predicting no change", "least_change_taken_as_resolved": "7%"}, "dielectric constant κ": {"bar": "missed, with an error in a change of 37% (45% among films), against a bar of 15% and 90% for predicting no change", "least_change_taken_as_resolved": "57%"}, "Tauc gap": {"bar": "missed, with an error in a change of 23%, against a bar of 9% and 39% for predicting no change", "least_change_taken_as_resolved": "26%"}, "mean bond length": {"bar": "missed, with an error in a change of 2.7% among films, against a bar of 2% and 22% for predicting no change", "least_change_taken_as_resolved": "4%"}, "mean coordination number": {"bar": "missed, with an error in a change of 13% (15% among films), against a bar of 10% and 69% for predicting no change", "least_change_taken_as_resolved": "17%"}}}, "atoms_in_the_cell": {"Al": 23, "Hf": 7, "La": 3, "O": 65, "Ti": 6}, "density_g_per_cm3": 4.911, "youngs_modulus_gpa": 132.561, "mean_coordination": 5.282, "mean_bond_length_angstrom": 1.973, "formation_energy_ev_per_atom": -3.396, "static_dielectric_constant": 15.188, "refractive_index": 1.907, "tauc_gap_ev": 4.506, "bulk_modulus_gpa": 106.136, "shear_modulus_gpa": 51.307, "electronic_dielectric_constant": 3.536, "hse06_gap_between_levels_at_gamma_ev": 4.232, "failures": [], "structure_from_the_learned_potential": {"cubic_cell_side_angstrom": 10.69, "positions_angstrom": {"Al": [[9.316, 4.833, 2.143], [5.052, 1.539, 0.194], [10.212, 1.715, 6.054], [5.809, 1.274, 6.79], [9.182, 4.058, 5.147], [4.986, 7.375, 1.139], [2.826, 3.78, 3.505], [1.329, 3.785, 0.603], [9.27, 8.914, 10.039], [0.774, 7.856, 8.471], [7.443, 10.021, 7.679], [6.554, 4.414, 6.928], [0.427, 3.438, 7.935], [8.465, 2.278, 8.571], [7.462, 2.24, 1.135], [6.783, 9.416, 0.201], [0.326, 6.628, 1.85], [5.973, 6.823, 9.024], [2.238, 8.506, 0.249], [3.027, 6.728, 3.599], [4.295, 6.388, 6.476], [4.573, 8.959, 6.952], [6.39, 4.812, 0.115]], "Hf": [[10.078, 9.12, 5.384], [2.466, 1.146, 1.468], [7.649, 7.018, 5.843], [4.892, 1.272, 3.81], [3.575, 3.432, 6.397], [8.197, 8.16, 2.709], [8.074, 0.871, 3.895]], "La": [[5.99, 4.689, 3.429], [1.881, 0.568, 8.491], [0.789, 6.027, 5.65]], "O": [[8.775, 1.201, 1.939], [1.675, 6.406, 8.471], [3.015, 9.732, 6.77], [7.494, 1.113, 7.696], [6.88, 7.001, 3.884], [6.76, 6.184, 7.524], [0.201, 4.95, 1.237], [10.255, 10.414, 10.055], [9.121, 2.385, 4.752], [7.761, 9.392, 9.247], [2.556, 9.756, 1.458], [1.137, 0.923, 6.056], [4.2, 7.751, 2.826], [5.102, 5.403, 9.632], [0.537, 0.49, 2.003], [1.773, 9.034, 9.349], [5.473, 7.93, 5.709], [8.644, 2.091, 10.321], [9.301, 6.128, 6.94], [9.904, 4.787, 3.781], [8.19, 8.828, 6.6], [2.725, 1.019, 3.63], [3.972, 1.345, 6.069], [9.24, 6.601, 1.984], [9.922, 7.495, 9.281], [10.125, 1.89, 7.909], [5.514, 2.975, 7.229], [6.653, 2.035, 2.849], [9.301, 7.426, 4.668], [9.32, 0.222, 5.563], [2.135, 4.081, 5.077], [7.603, 4.73, 5.441], [8.428, 8.985, 0.872], [4.475, 10.0, 4.36], [5.168, 5.036, 5.75], [2.519, 4.421, 10.243], [4.422, 1.427, 1.84], [3.445, 1.163, 10.228], [6.037, 3.03, 0.192], [5.756, 8.078, 10.276], [4.519, 7.481, 7.958], [1.304, 6.87, 3.27], [5.683, 10.223, 7.39], [6.482, 1.209, 5.158], [10.502, 3.735, 6.298], [6.202, 8.637, 1.907], [5.838, 5.846, 1.434], [7.574, 5.891, 9.915], [3.008, 6.862, 5.356], [4.328, 3.115, 4.219], [2.073, 2.867, 7.759], [9.807, 9.378, 3.189], [7.243, 9.671, 3.892], [7.921, 4.013, 1.552], [6.404, 0.45, 0.273], [0.846, 2.132, 0.047], [3.344, 7.158, 0.235], [0.462, 8.361, 6.828], [10.326, 4.48, 9.092], [1.352, 9.459, 4.389], [3.523, 5.101, 7.536], [7.939, 3.887, 8.049], [3.602, 5.228, 2.978], [0.677, 8.15, 1.079], [2.08, 3.111, 2.07]], "Ti": [[3.186, 5.75, 9.33], [10.022, 1.08, 0.501], [2.548, 0.08, 5.269], [5.534, 8.638, 3.844], [8.948, 5.579, 8.655], [0.885, 9.494, 2.596]]}}, "structure_relaxed_by_dft": {"cubic_cell_side_angstrom": 10.691, "positions_angstrom": {"Al": [[9.314, 4.836, 2.14], [5.055, 1.529, 0.19], [10.224, 1.723, 6.05], [5.81, 1.275, 6.792], [9.189, 4.053, 5.14], [4.98, 7.375, 1.142], [2.824, 3.791, 3.501], [1.329, 3.781, 0.603], [9.277, 8.917, 10.039], [0.78, 7.853, 8.466], [7.443, 10.022, 7.68], [6.563, 4.409, 6.931], [0.434, 3.448, 7.934], [8.468, 2.282, 8.574], [7.462, 2.227, 1.131], [6.791, 9.413, 0.206], [0.327, 6.625, 1.85], [5.973, 6.824, 9.029], [2.235, 8.51, 0.255], [3.032, 6.74, 3.602], [4.309, 6.387, 6.476], [4.569, 8.959, 6.943], [6.394, 4.808, 0.118]], "Hf": [[10.067, 9.141, 5.39], [2.472, 1.145, 1.475], [7.651, 7.011, 5.845], [4.901, 1.262, 3.81], [3.587, 3.429, 6.385], [8.204, 8.162, 2.713], [8.079, 0.871, 3.902]], "La": [[5.991, 4.68, 3.426], [1.865, 0.569, 8.496], [0.786, 6.038, 5.643]], "O": [[8.783, 1.204, 1.943], [1.68, 6.402, 8.439], [3.01, 9.733, 6.779], [7.489, 1.113, 7.711], [6.875, 7.001, 3.884], [6.744, 6.182, 7.521], [0.202, 4.947, 1.239], [10.257, 10.421, 10.041], [9.156, 2.384, 4.722], [7.76, 9.382, 9.248], [2.55, 9.756, 1.468], [1.132, 0.91, 6.055], [4.202, 7.763, 2.824], [5.096, 5.408, 9.644], [0.538, 0.49, 2.001], [1.769, 9.03, 9.354], [5.469, 7.92, 5.715], [8.646, 2.093, 10.326], [9.294, 6.127, 6.942], [9.898, 4.81, 3.782], [8.175, 8.825, 6.595], [2.731, 0.999, 3.631], [3.982, 1.346, 6.07], [9.243, 6.604, 1.98], [9.928, 7.493, 9.282], [10.127, 1.9, 7.909], [5.52, 2.976, 7.23], [6.66, 2.028, 2.85], [9.297, 7.444, 4.662], [9.296, 0.237, 5.601], [2.14, 4.093, 5.076], [7.609, 4.718, 5.441], [8.441, 8.99, 0.874], [4.477, 9.993, 4.391], [5.17, 5.028, 5.742], [2.509, 4.427, 10.24], [4.429, 1.416, 1.84], [3.44, 1.151, 10.237], [6.035, 3.026, 0.189], [5.761, 8.074, 10.288], [4.518, 7.484, 7.961], [1.308, 6.878, 3.27], [5.686, 10.221, 7.377], [6.491, 1.229, 5.161], [10.507, 3.74, 6.296], [6.21, 8.635, 1.911], [5.839, 5.846, 1.436], [7.568, 5.89, 9.911], [3.015, 6.866, 5.358], [4.32, 3.106, 4.204], [2.077, 2.872, 7.75], [9.79, 9.416, 3.206], [7.229, 9.674, 3.893], [7.915, 4.013, 1.549], [6.42, 0.451, 0.293], [0.846, 2.131, 0.047], [3.343, 7.164, 0.237], [0.442, 8.368, 6.833], [10.335, 4.489, 9.093], [1.332, 9.462, 4.396], [3.54, 5.097, 7.536], [7.945, 3.889, 8.051], [3.604, 5.238, 2.979], [0.669, 8.154, 1.083], [2.083, 3.111, 2.071]], "Ti": [[3.192, 5.746, 9.317], [10.022, 1.08, 0.506], [2.547, 0.064, 5.267], [5.545, 8.641, 3.848], [8.958, 5.59, 8.665], [0.875, 9.499, 2.6]]}}, "run_times": ["melt and quench on the learned potential PET-MAD-S 1.6 (with VASP's single points, to correct its pressure), 6 runs (101 to 104 atoms): 3,740 to 7,496 s each on 4 vCPUs (AMD EPYC, Intel Xeon).", "r²SCAN+rVV10 relaxation in VASP, 6 runs (101 to 104 atoms): 313 to 564 s each on 16 vCPUs (AMD EPYC, Intel Xeon).", "r²SCAN response to a field in VASP, 4 runs (101 to 104 atoms): 1,589 to 2,294 s each on 16 vCPUs (AMD EPYC).", "r²SCAN+rVV10 force constants in VASP, 4 runs (101 to 104 atoms): 588 to 1,061 s each on 16 vCPUs (AMD EPYC, Intel Xeon).", "r²SCAN+rVV10 elastic constants in VASP, 6 runs (101 to 104 atoms): 1,023 to 1,742 s each on 16 vCPUs (AMD EPYC).", "HSE06 levels in VASP, 4 runs (101 to 104 atoms): 195 to 281 s each on 16 vCPUs (AMD EPYC, Intel Xeon).", "r²SCAN optical spectrum in VASP, 4 runs (101 to 104 atoms): 538 to 629 s each on 16 vCPUs (AMD EPYC, Intel Xeon)."]}